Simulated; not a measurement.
{"material": "amorphous As₂Se₃", "defect": "electrons trapped by the film itself, singly and as a closed-shell pair", "method": "These results are calculated by density functional theory, in the hybrid HSE06 unless a key names another functional. The film is modelled by 6 periodic cells, with no surface, which were chosen from 10 for a low energy and a wide gap. First a learned NEP potential quenched them from the melt at about 0.5 K/ps under 0.3 GPa, and the learned PET-MAD-S 1.6 annealed those. r²SCAN then aged each by keeping whichever of over 100 local disturbances lowered it, and r²SCAN+rVV10 relaxed it to zero stress. Plain r²SCAN then relaxed its atoms once more. Each site is one cell, with the deepest trap that was found in it at each charge. A pair can lie elsewhere than a single carrier, or switch several bonds, so U needn't be one trap's. A plane-wave PAW code relaxed each charge at fixed volume and spin, first in r²SCAN (500 eV) from distorted starts and from the neighbouring charges' structures, and then in HSE06 (450 eV) from the best of those, at Γ. Spin–orbit coupling and zero-point motion are left out. Charged cells have Kumagai and Oba's correction, and vertical levels that of Gake et al., both in our own code, with the film's dielectric constants from perturbation theory in r²SCAN, at Γ in one to three of its cells.", "known_error": "The cell's size and the search weren't tested for this film. In oxides and nitrides each moved a site's level in HSE06 by about 0.2 eV, which is as large as many of these depths. A pair of carriers is seldom located here, and counts as trapped even where it isn't located.", "check_against_measurements": "Only one quantity was checked in a chalcogenide glass. In As₂Se₃, HSE06's U of a trapped electron or hole averaged −0.39 eV, with a standard deviation of 0.31 over 12 values, against −0.72 for native defects from photoconductivity. That has the right sign, but misses our bar of 0.3 eV, and the measured defects needn't be these.", "definitions": "A level is the Fermi level at which two relaxed charges are equal in energy, whatever barrier lies between them. A vertical level keeps the atoms of its first charge, and has no attraction between electron and hole. Each method's edges are its own highest filled and lowest empty levels of the same cell with nothing added. They can be tail states, and they and the film's own traps can lie on the miscoordinated atoms that a fast quench leaves. U is the level at which a charge gains an electron less that at which it loses one. A carrier counts as spread if under about half of it lies in a sphere of 15 atoms' volume. So small a cell can't hold a shallow, hydrogen-like state. A state with no unpaired electron is spin-restricted. Each method has its own state of each charge, which is the lowest that it found, except that one with a spread carrier has to be 0.7 eV lower to count. Charges that weren't tried can be lower, as the film itself can trap further carriers. A bond is any contact within 0.45 Å of the covalent radii's sum that no third atom bridges at over 80°. An atom's spin or share is that in its Voronoi cell.", "charges_tried": ["0", "−1", "−2"], "site": "4 of 6", "the_host_cells_atoms_by_number_of_bonds_in_r2scan": {"As": {"3": 42}, "Se": {"2": 63}}, "structure_before_relaxing_made_from_the_r2scan_host": {"lattice_angstrom": [[14.523, -0.383, 0.468], [-0.377, 14.566, 0.426], [0.494, 0.454, 14.569]], "positions_angstrom": {"As1": [9.5, 12.1, 14.1], "As2": [1.25, 13.53, 6.99], "As3": [7.92, 10.9, 10.19], "As4": [7.17, 12.88, 11.64], "As5": [1.97, 10.87, 15.03], "As6": [16.11, 10.81, 8.19], "As7": [8.76, 7.81, 7.83], "As8": [5.69, 7.3, 8.58], "As9": [2.55, 6.51, 8.28], "As10": [3.89, 0.79, 11.62], "As11": [4.8, 12.63, 6.09], "As12": [3.15, 3.03, 8.4], "As13": [12.9, 4.98, 2.35], "As14": [5.05, 4.02, 14.63], "As15": [7.22, 1.13, 1.23], "As16": [1.72, 9.33, 10.99], "As17": [9.2, 3.72, 2.46], "As18": [12.14, 13.93, 6.11], "As19": [12.5, 4.32, 11.86], "As20": [10.41, 1.97, 9.47], "As21": [8.32, 8.66, 12.69], "As22": [2.63, -0.21, 0.33], "As23": [12.7, 8.65, 2.32], "As24": [13.67, 5.54, 7.96], "As25": [7.0, 6.52, 4.75], "As26": [11.51, 11.55, 6.49], "As27": [7.94, 12.5, 7.36], "As28": [11.38, 7.19, 5.33], "As29": [12.01, 11.71, 13.94], "As30": [12.7, 10.28, 9.7], "As31": [4.21, 5.56, 2.72], "As32": [1.08, 3.9, 5.47], "As33": [1.07, 7.51, 13.78], "As34": [6.53, 6.15, 12.15], "As35": [1.01, 2.5, 11.3], "As36": [6.4, 1.69, 10.23], "As37": [12.01, 2.59, 14.98], "As38": [5.85, 8.67, 2.05], "As39": [6.46, 12.11, 1.55], "As40": [1.32, 11.14, 4.08], "As41": [2.11, 2.53, 2.68], "As42": [12.62, 11.9, 2.81], "Se43": [8.4, 3.08, 10.24], "Se44": [2.72, 10.23, 5.86], "Se45": [6.73, 14.11, 6.05], "Se46": [2.92, 11.16, 2.29], "Se47": [2.98, 2.46, 6.06], "Se48": [14.21, 11.75, 10.94], "Se49": [9.21, 13.83, 12.46], "Se50": [10.84, 10.22, 2.55], "Se51": [10.06, 3.96, 14.65], "Se52": [13.75, 4.27, 14.83], "Se53": [8.81, 6.61, 11.52], "Se54": [3.5, 13.75, 7.81], "Se55": [12.48, 13.02, 0.67], "Se56": [8.73, 12.93, 1.56], "Se57": [0.33, 4.76, 10.74], "Se58": [1.67, 1.24, 9.3], "Se59": [5.51, 5.45, 10.1], "Se60": [5.46, 2.31, 8.11], "Se61": [14.51, 9.0, 13.23], "Se62": [1.3, 1.8, 0.55], "Se63": [1.45, 13.5, 4.61], "Se64": [1.12, 6.99, 6.45], "Se65": [3.95, 10.78, 13.62], "Se66": [11.21, 12.03, 8.81], "Se67": [1.5, 8.1, 1.17], "Se68": [8.7, 1.45, 3.11], "Se69": [8.78, 5.0, 5.31], "Se70": [11.32, 4.19, 9.72], "Se71": [13.38, 8.33, 4.6], "Se72": [9.28, 11.52, 5.61], "Se73": [8.06, 8.49, 5.66], "Se74": [3.08, 11.31, 11.55], "Se75": [3.28, 3.17, 11.71], "Se76": [12.19, 2.07, 12.58], "Se77": [5.44, 14.0, 2.66], "Se78": [4.14, 7.85, 3.54], "Se79": [1.88, 4.97, 2.49], "Se80": [12.46, 5.11, 5.95], "Se81": [5.99, 11.03, 7.46], "Se82": [5.18, 0.75, 13.69], "Se83": [11.68, 13.9, 3.72], "Se84": [8.33, 5.41, 7.58], "Se85": [11.16, 8.06, 7.57], "Se86": [-0.17, 3.59, 7.47], "Se87": [0.08, 2.31, 3.93], "Se88": [10.28, 0.24, 6.1], "Se89": [9.82, 10.1, 11.45], "Se90": [6.98, 14.27, 9.71], "Se91": [6.39, 9.42, 11.41], "Se92": [6.76, 3.91, 12.94], "Se93": [6.46, 10.57, 3.43], "Se94": [11.45, 3.28, 3.27], "Se95": [12.41, 12.95, 11.88], "Se96": [1.63, 14.34, 13.24], "Se97": [5.08, 6.45, 14.94], "Se98": [10.52, 2.34, 7.07], "Se99": [3.64, 8.63, 8.88], "Se100": [4.5, 5.99, 6.94], "Se101": [2.85, 7.58, 12.12], "Se102": [5.89, 2.98, 2.04], "Se103": [7.64, 7.11, 2.5], "Se104": [-0.52, 10.05, 7.35], "Se105": [11.31, 6.73, 1.76]}}, "gap_in_hse06_ev": 1.87, "gap_in_r2scan_ev": 1.35, "levels": [{"charges": "0/−1", "above_valence_edge_in_hse06_ev": 1.08, "below_conduction_edge_in_hse06_ev": 0.78, "above_valence_edge_in_r2scan_ev": 0.72}, {"charges": "−1/−2", "above_valence_edge_in_hse06_ev": 0.98, "below_conduction_edge_in_hse06_ev": 0.89, "above_valence_edge_in_r2scan_ev": 0.63}, {"charges": "0/−2", "above_valence_edge_in_hse06_ev": 1.03, "below_conduction_edge_in_hse06_ev": 0.83, "above_valence_edge_in_r2scan_ev": 0.68}], "vertical_levels": [{"from_charge": "−1", "to_charge": "−2", "above_valence_edge_in_hse06_ev": 1.39, "below_conduction_edge_in_hse06_ev": 0.48}], "u_by_charge_in_hse06_ev": {"−1": -0.11}, "states_in_hse06": [{"charge": "0", "unpaired_electrons": 0, "lowest_of_the_charges_tried_at_fermi_levels": "below 1.03 eV", "unpaired_electrons_tried_in_either_method": [0], "starts": {"HSE06": 1, "r²SCAN": 7}, "largest_force_ev_per_angstrom": 0.031, "relaxed_positions_of_atoms_that_moved_over_0.15_angstrom": {"As2": [1.2, 13.57, 6.82], "As11": [4.84, 12.55, 5.8], "As22": [2.81, -0.24, 0.44], "As35": [1.01, 2.34, 11.21], "As40": [1.22, 10.94, 4.0], "As41": [2.22, 2.44, 2.85], "Se47": [3.1, 2.88, 6.05], "Se51": [10.09, 4.11, 14.69], "Se54": [3.5, 14.03, 7.15], "Se55": [12.32, 13.11, 0.66], "Se57": [0.34, 4.61, 10.77], "Se58": [1.77, 1.25, 9.17], "Se62": [1.41, 1.7, 0.73], "Se63": [0.77, 13.26, 4.51], "Se71": [13.38, 8.16, 4.58], "Se75": [3.23, 3.04, 11.78], "Se79": [1.97, 4.85, 2.56], "Se83": [11.53, 13.84, 3.73], "Se87": [0.17, 2.23, 4.06], "Se94": [11.44, 3.51, 3.32], "Se96": [1.7, 14.29, 13.42], "Se104": [-0.51, 10.2, 7.28], "Se105": [11.4, 6.85, 1.55]}}, {"charge": "−1", "unpaired_electrons": 1, "carriers": "bound", "correction_included_in_hse06_ev": 0.07, "atoms_with_most_spin": [{"atom": "As21", "spin": 0.71, "bonds": "Se at 2.35, Se at 2.36 Å"}], "other_minima": [{"uncorrected_energy_over_this_in_hse06_ev": 0.15, "unpaired_electrons": 1}, {"uncorrected_energy_over_this_in_hse06_ev": 0.34, "unpaired_electrons": 1}, {"uncorrected_energy_over_this_in_hse06_ev": 0.44, "unpaired_electrons": 1}], "unpaired_electrons_tried_in_either_method": [1], "starts": {"HSE06": 7, "r²SCAN": 28}, "largest_force_ev_per_angstrom": 0.014, "relaxed_positions_of_atoms_that_moved_over_0.15_angstrom": {"As1": [9.48, 12.08, 13.93], "As4": [6.97, 12.78, 11.75], "As5": [1.84, 10.8, 15.07], "As7": [9.03, 7.65, 7.91], "As8": [5.92, 8.1, 9.17], "As9": [2.63, 6.3, 8.8], "As10": [3.48, 1.08, 11.24], "As12": [3.97, 3.27, 8.01], "As14": [5.2, 3.9, 14.29], "As15": [7.27, 1.11, 1.01], "As16": [1.46, 9.36, 11.04], "As18": [12.13, 13.89, 5.89], "As19": [11.94, 3.3, 11.47], "As20": [10.04, 1.05, 8.96], "As21": [9.18, 8.65, 12.94], "As22": [3.21, 0.02, 0.27], "As24": [13.67, 5.11, 8.33], "As25": [7.08, 6.75, 4.93], "As26": [11.35, 11.56, 6.19], "As27": [7.94, 12.57, 7.22], "As28": [11.58, 6.64, 5.42], "As29": [11.95, 11.66, 13.74], "As30": [12.48, 10.15, 9.28], "As31": [4.5, 5.61, 2.58], "As32": [1.54, 4.04, 5.55], "As34": [6.93, 6.4, 12.3], "As35": [0.75, 2.41, 11.76], "As36": [6.57, 1.79, 10.06], "As37": [11.95, 2.64, 15.22], "As41": [2.46, 2.59, 2.77], "As42": [12.76, 11.83, 2.64], "Se43": [8.85, 2.58, 10.34], "Se45": [6.65, 14.24, 6.13], "Se46": [2.71, 11.27, 2.29], "Se47": [3.25, 2.35, 5.92], "Se48": [13.98, 11.47, 10.71], "Se49": [9.03, 13.82, 12.35], "Se50": [10.99, 10.18, 2.67], "Se51": [10.16, 4.15, 14.68], "Se53": [9.25, 6.67, 11.66], "Se55": [12.51, 12.89, 0.5], "Se56": [8.85, 12.84, 1.43], "Se57": [-0.28, 4.4, 10.88], "Se58": [1.4, 0.95, 9.93], "Se59": [5.9, 5.92, 10.18], "Se60": [6.27, 2.56, 7.81], "Se61": [14.3, 8.86, 13.28], "Se62": [1.65, 1.83, 0.67], "Se63": [1.36, 13.54, 4.72], "Se64": [0.84, 7.2, 7.49], "Se65": [3.75, 10.8, 13.61], "Se66": [11.01, 11.93, 8.53], "Se68": [8.77, 1.53, 2.9], "Se69": [8.56, 4.93, 5.39], "Se70": [12.23, 1.75, 9.68], "Se71": [13.49, 7.82, 4.53], "Se72": [9.13, 11.75, 5.3], "Se73": [8.52, 8.49, 5.77], "Se74": [2.69, 11.36, 11.64], "Se75": [2.94, 3.39, 11.74], "Se76": [12.09, 1.55, 13.07], "Se77": [5.68, 13.98, 2.65], "Se79": [2.18, 4.98, 2.52], "Se80": [12.87, 4.73, 6.1], "Se81": [5.99, 11.08, 7.26], "Se82": [5.47, 1.32, 13.47], "Se83": [11.85, 13.86, 3.5], "Se85": [11.43, 7.62, 7.63], "Se86": [0.53, 3.53, 7.67], "Se87": [0.41, 2.52, 4.03], "Se88": [10.24, 0.18, 5.65], "Se89": [9.87, 10.22, 11.33], "Se90": [6.51, 14.07, 9.76], "Se91": [6.2, 9.42, 11.16], "Se92": [7.01, 4.05, 12.7], "Se94": [11.4, 3.63, 3.41], "Se96": [1.94, 14.44, 13.4], "Se97": [5.29, 6.51, 14.85], "Se98": [10.22, 2.18, 6.85], "Se100": [4.18, 5.51, 7.14], "Se101": [2.69, 7.62, 12.11], "Se102": [5.94, 2.96, 1.76], "Se103": [7.73, 7.18, 2.66], "Se104": [-0.66, 10.39, 6.85], "Se105": [11.56, 6.81, 1.4]}}, {"charge": "−2", "unpaired_electrons": 0, "carriers": "paired, and not located", "lowest_of_the_charges_tried_at_fermi_levels": "above 1.03 eV", "correction_included_in_hse06_ev": 0.32, "shortest_new_or_shortened_bonds_of_the_film": ["As21–As34 at 2.54 Å"], "unpaired_electrons_tried_in_either_method": [0], "starts": {"HSE06": 1, "r²SCAN": 35}, "largest_force_ev_per_angstrom": 0.022, "relaxed_positions_of_atoms_that_moved_over_0.15_angstrom": {"As1": [9.37, 12.0, 14.12], "As3": [7.91, 10.76, 10.29], "As4": [7.06, 12.69, 11.73], "As5": [1.72, 10.8, 15.05], "As6": [15.86, 10.81, 8.16], "As7": [9.35, 7.54, 8.12], "As8": [5.86, 8.21, 9.02], "As9": [2.72, 6.24, 8.8], "As10": [3.47, 1.06, 11.21], "As11": [4.63, 12.69, 6.02], "As12": [4.15, 3.23, 7.98], "As13": [13.06, 5.05, 2.28], "As14": [5.39, 4.22, 14.23], "As15": [7.36, 1.34, 1.07], "As16": [1.38, 9.39, 11.02], "As17": [9.24, 4.05, 2.39], "As18": [12.04, 13.74, 5.9], "As19": [11.99, 3.34, 11.64], "As20": [10.18, 1.03, 9.06], "As21": [9.19, 7.32, 12.26], "As22": [3.49, 0.22, 0.26], "As23": [12.81, 8.57, 2.43], "As24": [13.78, 4.86, 8.37], "As25": [7.22, 7.38, 5.16], "As26": [11.22, 11.4, 6.11], "As27": [7.82, 12.31, 7.12], "As28": [11.62, 6.42, 5.58], "As29": [11.8, 11.45, 13.82], "As30": [12.4, 10.04, 9.3], "As31": [4.6, 5.79, 2.72], "As32": [1.68, 3.97, 5.59], "As34": [6.69, 6.91, 12.29], "As35": [0.81, 2.46, 11.93], "As36": [6.67, 1.71, 10.05], "As37": [12.01, 2.57, 15.29], "As38": [5.81, 8.92, 2.11], "As39": [6.48, 12.36, 1.51], "As40": [1.07, 11.23, 4.16], "As41": [2.65, 2.67, 2.78], "As42": [12.75, 11.77, 2.61], "Se43": [8.91, 2.52, 10.41], "Se44": [2.56, 10.3, 5.84], "Se45": [6.57, 14.12, 6.21], "Se46": [2.53, 11.37, 2.26], "Se47": [3.49, 2.35, 5.86], "Se48": [13.79, 11.51, 10.68], "Se49": [9.05, 13.76, 12.51], "Se50": [10.96, 10.12, 2.66], "Se51": [10.27, 4.08, 14.65], "Se52": [13.84, 4.08, 14.95], "Se53": [10.0, 6.09, 10.52], "Se55": [12.51, 12.72, 0.41], "Se57": [-0.2, 4.41, 10.97], "Se58": [1.28, 0.86, 10.15], "Se59": [6.02, 6.11, 10.15], "Se60": [6.44, 2.54, 7.81], "Se61": [14.24, 8.79, 13.25], "Se62": [1.85, 1.97, 0.66], "Se63": [1.28, 13.56, 4.72], "Se64": [0.87, 7.03, 7.51], "Se65": [3.63, 10.84, 13.6], "Se66": [10.79, 11.66, 8.46], "Se68": [8.72, 1.82, 3.06], "Se69": [8.1, 5.14, 5.36], "Se70": [12.31, 1.96, 9.71], "Se71": [13.42, 7.68, 4.55], "Se72": [9.05, 11.8, 5.13], "Se73": [9.2, 8.49, 5.86], "Se74": [2.52, 11.44, 11.67], "Se75": [3.02, 3.38, 11.68], "Se76": [12.23, 1.49, 13.14], "Se77": [5.74, 14.26, 2.74], "Se78": [4.12, 8.03, 3.54], "Se79": [2.3, 5.05, 2.62], "Se80": [13.06, 4.54, 6.11], "Se81": [5.85, 10.86, 6.97], "Se82": [5.68, 1.58, 13.42], "Se83": [11.85, 13.79, 3.48], "Se84": [8.49, 5.33, 7.69], "Se85": [11.74, 7.34, 7.8], "Se86": [0.73, 3.35, 7.71], "Se87": [0.6, 2.46, 4.02], "Se88": [10.16, 0.04, 5.73], "Se89": [9.55, 9.7, 11.7], "Se90": [6.69, 13.99, 9.75], "Se91": [5.92, 9.64, 10.95], "Se92": [7.25, 4.59, 12.74], "Se93": [6.16, 10.94, 3.41], "Se94": [11.43, 3.73, 3.44], "Se95": [11.98, 12.6, 11.72], "Se96": [2.13, 14.49, 13.52], "Se97": [5.38, 6.76, 15.0], "Se98": [10.23, 2.08, 6.9], "Se99": [3.47, 8.53, 8.78], "Se100": [4.29, 5.49, 7.15], "Se101": [2.68, 7.69, 12.06], "Se102": [6.06, 3.24, 1.71], "Se103": [7.68, 7.58, 2.82], "Se104": [-0.73, 10.32, 6.87], "Se105": [11.66, 6.78, 1.31]}}], "converged_relaxations_on_16_vcpus": {"HSE06": {"count": 9, "median_seconds": 694, "longest_seconds": 1233}, "r²SCAN": {"count": 70, "median_seconds": 141, "longest_seconds": 265}}}